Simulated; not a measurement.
{"material": "amorphous Mg₀.₇Si₀.₃O₀.₉₅N₀.₂₄ on InAlAs₂", "family": "amorphous insulators on silicon, germanium and other cubic channels", "design": {"channel": "InAlAs2", "host": "Mg", "guest": "Si", "share": 0.3, "nitrogen": 0.2}, "what": "one periodic stack of amorphous Mg₀.₇Si₀.₃O₀.₉₅N₀.₂₄ and InAlAs₂(001), with two interfaces", "formula": "Al24In24Mg58As40N22O87Si25", "method": "A stack is periodic, with two abrupt interfaces on InAlAs₂(001), and has no native oxide, interlayer, hydrogen or fixed charge. Both of the channel's faces end in Al and In. The insulator has just enough extra anions to take the electrons of the faces' cut bonds. The channel is an unstrained, ordered cell of eight atoms, and not a random alloy. The insulator was melted and quenched between the faces by the learned potential PET-MAD, with every mass set to 25 u, under restraints that keep the channel whole, its back bonds free of anions, the anions apart and the film unpolarised. Then r²SCAN relaxed it for up to about eight steps at one k-point, with the channel's inner planes held, and lined up the two sides by the potentials at their atoms. The insulator's edges are medians over 6 cells of the glass alone, which PET-MAD quenched and r²SCAN relaxed. They are from PBE0 with 1/ε∞ of exact exchange, in one snapshot of PET-MAD's zero-point and 300 K vibrations. The channel's edges are HSE06's at r²SCAN's lattice, with the valence edge raised as spin–orbit coupling raises r²SCAN's. The code is our DFT code, but for the channel's lattice and spin–orbit shift and the glass's ε∞, which are VASP's.", "check_against_measurements": {"summary": "This method failed its check, against internal photoemission from one group on 12 channels and photoemission from seven groups on silicon. Between channels, a change in the insulator's conduction edge over the channel's valence edge was 0.68 eV off (root mean square), where 0.5 was allowed and predicting no change gives 0.70. A change of insulator was 0.69 eV off for electrons, against 0.64, and 0.87 for holes, against 0.92. Without silica, both were about twice as far off as predicting no change. Against internal photoemission, the conduction edges of insulators other than silica lay 0.5 eV too low on silicon, on average, and 0.5 eV too high on germanium. Barriers for holes were 0.7 eV too high on average, and Al₂O₃'s and HfO₂'s on silicon 0.9 to 2.3 eV too high. Nine of the alloy channels weren't compared, SiGe among them. The channel's gap, which the barrier for electrons subtracts, is unchecked, as are the density, the permittivity and the bonds.", "properties": {}}, "caveats": ["The potential feels no long-range field, and it sets where the ions near the interface end up, and so the interface's dipole. Melting eight pairs again in r²SCAN moved their mean barriers by up to 0.7 eV, and the standard errors leave that out.", "A stack has a gap if r²SCAN gives it over 0.3 eV at its one k-point. The others are averaged in, and the mean is unsound if they are the majority.", "By our own rule, a cell is partly crystallised if its cations' strongest Bragg peak is over half a perfect crystal's. Glassy ones have 0.15 to 0.4 of it, and some lie between.", "The hybrid's gaps of these glasses can miss those of real films by about 2 eV either way. Silica's is 9.9 eV against a measured 8.9 (Afanas'ev and Stesmans, 2000)."], "this_stack": {"electron_barrier_ev": 1.923, "hole_barrier_ev": 2.093, "r2scan_gap_at_one_k_point_ev": 0.034}, "mean_of_all_stacks": {"electron_barrier_ev": 1.688, "hole_barrier_ev": 2.33, "percent_with_a_gap": 90.0}, "partly_crystallised": false, "strongest_bragg_peak_of_the_cations": 0.143, "mean_atom_of_the_channel_faces": {"bonds_to_insulator_anions": 1.938, "bonds_to_insulator_cations": 0.625, "bonds_along_the_face": 0.0, "share_with_under_four_bonds": 0.062}, "largest_force_left_ev_angstrom": 0.097, "quench_ps": 13.8, "structure_from_learned_potential": {"lattice_angstrom": [[11.771, 0.0, 0.0], [0.0, 11.771, 0.0], [0.0, 0.0, 34.074]], "sites_fractional": [["Al", 0.0394, 0.0233, 0.4405], ["In", 0.2431, 0.2823, 0.4294], ["Al", 0.9734, 0.5129, 0.43], ["In", 0.2762, 0.7757, 0.4215], ["Al", 0.4805, 0.9854, 0.4326], ["In", 0.8145, 0.2952, 0.4286], ["Al", 0.4926, 0.4797, 0.4514], ["In", 0.7377, 0.738, 0.4358], ["As", 0.1034, 0.3922, 0.3846], ["As", 0.3828, 0.1364, 0.3905], ["As", 0.1088, 0.8814, 0.3894], ["As", 0.4075, 0.6249, 0.3905], ["As", 0.6192, 0.3747, 0.3929], ["As", 0.9112, 0.1298, 0.3906], ["As", 0.6162, 0.8817, 0.3905], ["As", 0.8709, 0.6361, 0.384], ["Al", 0.0067, 0.2546, 0.344], ["In", 0.2514, 0.0065, 0.3467], ["Al", 0.0002, 0.7518, 0.3454], ["In", 0.2587, 0.5099, 0.3473], ["Al", 0.5064, 0.2542, 0.3473], ["In", 0.7581, 0.0095, 0.3488], ["Al", 0.5044, 0.754, 0.3458], ["In", 0.7425, 0.4951, 0.3453], ["As", 0.1142, 0.125, 0.3023], ["As", 0.3858, 0.375, 0.3023], ["As", 0.1142, 0.625, 0.3023], ["As", 0.3858, 0.875, 0.3023], ["As", 0.6142, 0.125, 0.3023], ["As", 0.8858, 0.375, 0.3023], ["As", 0.6142, 0.625, 0.3023], ["As", 0.8858, 0.875, 0.3023], ["Al", 0.0, 0.0, 0.2591], ["In", 0.25, 0.25, 0.2591], ["Al", 0.0, 0.5, 0.2591], ["In", 0.25, 0.75, 0.2591], ["Al", 0.5, 0.0, 0.2591], ["In", 0.75, 0.25, 0.2591], ["Al", 0.5, 0.5, 0.2591], ["In", 0.75, 0.75, 0.2591], ["As", 0.1142, 0.375, 0.2159], ["As", 0.3858, 0.125, 0.2159], ["As", 0.1142, 0.875, 0.2159], ["As", 0.3858, 0.625, 0.2159], ["As", 0.6142, 0.375, 0.2159], ["As", 0.8858, 0.125, 0.2159], ["As", 0.6142, 0.875, 0.2159], ["As", 0.8858, 0.625, 0.2159], ["Al", 0.0, 0.25, 0.1727], ["In", 0.25, 0.0, 0.1727], ["Al", 0.0, 0.75, 0.1727], ["In", 0.25, 0.5, 0.1727], ["Al", 0.5, 0.25, 0.1727], ["In", 0.75, 0.0, 0.1727], ["Al", 0.5, 0.75, 0.1727], ["In", 0.75, 0.5, 0.1727], ["As", 0.1142, 0.125, 0.1295], ["As", 0.3858, 0.375, 0.1295], ["As", 0.1142, 0.625, 0.1295], ["As", 0.3858, 0.875, 0.1295], ["As", 0.6142, 0.125, 0.1295], ["As", 0.8858, 0.375, 0.1295], ["As", 0.6142, 0.625, 0.1295], ["As", 0.8858, 0.875, 0.1295], ["Al", 0.0004, 0.9966, 0.0868], ["In", 0.2527, 0.2472, 0.0872], ["Al", 0.9987, 0.499, 0.0862], ["In", 0.2534, 0.7475, 0.0861], ["Al", 0.5011, 0.9946, 0.0868], ["In", 0.7595, 0.2422, 0.0858], ["Al", 0.5051, 0.5006, 0.0859], ["In", 0.7471, 0.7482, 0.0837], ["As", 0.1143, 0.3699, 0.0459], ["As", 0.3889, 0.1214, 0.0437], ["As", 0.1058, 0.8657, 0.0431], ["As", 0.3973, 0.6314, 0.0413], ["As", 0.6216, 0.372, 0.0444], ["As", 0.892, 0.1107, 0.04], ["As", 0.6005, 0.867, 0.0403], ["As", 0.8842, 0.6205, 0.04], ["Al", 0.0077, 0.2468, 0.9987], ["In", 0.2564, 0.9819, 0.0069], ["Al", 0.0118, 0.7309, 0.9949], ["In", 0.2407, 0.5148, 0.009], ["Al", 0.5175, 0.2395, 0.0018], ["In", 0.714, 0.0214, 0.0032], ["Al", 0.4761, 0.7614, 0.9886], ["In", 0.7827, 0.4576, 0.0004], ["Mg", 0.0244, 0.0701, 0.748], ["O", 0.945, 0.7901, 0.9546], ["O", 0.4909, 0.4828, 0.9204], ["O", 0.6731, 0.1485, 0.7166], ["O", 0.9708, 0.4572, 0.5625], ["Si", 0.0632, 0.4638, 0.5994], ["Mg", 0.9946, 0.4179, 0.7888], ["O", 0.3465, 0.5558, 0.6077], ["N", 0.4082, 0.7741, 0.7002], ["O", 0.1236, 0.1469, 0.6254], ["Mg", 0.3174, 0.0308, 0.4864], ["O", 0.5201, 0.9986, 0.7424], ["O", 0.8756, 0.2067, 0.6867], ["N", 0.4399, 0.6562, 0.8682], ["O", 0.0303, 0.1632, 0.5279], ["Mg", 0.9372, 0.3622, 0.6812], ["O", 0.504, 0.07, 0.4747], ["N", 0.6179, 0.8921, 0.857], ["Mg", 0.3955, 0.2328, 0.5597], ["O", 0.6465, 0.5236, 0.621], ["O", 0.3147, 0.8696, 0.8871], ["Mg", 0.69, 0.7006, 0.7899], ["O", 0.4184, 0.4952, 0.7285], ["Mg", 0.6112, 0.0666, 0.8507], ["Si", 0.8068, 0.1177, 0.7145], ["N", 0.1514, 0.7906, 0.8198], ["Si", 0.3156, 0.8471, 0.6743], ["O", 0.0829, 0.2136, 0.7705], ["Mg", 0.3261, 0.6271, 0.7153], ["Si", 0.5873, 0.0616, 0.9356], ["O", 0.3242, 0.7216, 0.5583], ["O", 0.7283, 0.3187, 0.5609], ["O", 0.2847, 0.9797, 0.7884], ["Mg", 0.4835, 0.0435, 0.6308], ["Mg", 0.3749, 0.1603, 0.8812], ["O", 0.7664, 0.7535, 0.6597], ["O", 0.9585, 0.0313, 0.9072], ["Si", 0.337, 0.4213, 0.5908], ["N", 0.7866, 0.0462, 0.8481], ["Si", 0.1394, 0.3048, 0.7381], ["Mg", 0.2042, 0.0818, 0.6751], ["Si", 0.7092, 0.4124, 0.8116], ["N", 0.7323, 0.0746, 0.5508], ["N", 0.8653, 0.9981, 0.6199], ["Mg", 0.0378, 0.5061, 0.8666], ["Mg", 0.1116, 0.2155, 0.8302], ["Si", 0.1238, 0.6553, 0.4877], ["Mg", 0.2604, 0.4236, 0.8163], ["Si", 0.5407, 0.85, 0.5751], ["Mg", 0.2578, 0.7002, 0.8684], ["O", 0.0699, 0.6147, 0.447], ["Mg", 0.4912, 0.7981, 0.8393], ["O", 0.6591, 0.6194, 0.8978], ["Mg", 0.0376, 0.8823, 0.6971], ["Mg", 0.9083, 0.6492, 0.6436], ["O", 0.1571, 0.5415, 0.5131], ["Si", 0.7622, 0.8961, 0.847], ["Mg", 0.8614, 0.1116, 0.5075], ["O", 0.4726, 0.1522, 0.6816], ["Si", 0.4917, 0.2768, 0.8062], ["Si", 0.515, 0.6136, 0.9063], ["Mg", 0.993, 0.8912, 0.603], ["O", 0.6936, 0.5348, 0.5328], ["N", 0.2706, 0.76, 0.6316], ["Mg", 0.2259, 0.9468, 0.8403], ["O", 0.1164, 0.6332, 0.9853], ["O", 0.5284, 0.7072, 0.944], ["O", 0.83, 0.6423, 0.5926], ["Mg", 0.2134, 0.5971, 0.563], ["O", 0.5827, 0.389, 0.4807], ["Mg", 0.1238, 0.1013, 0.5722], ["Mg", 0.3558, 0.3412, 0.7282], ["O", 0.8964, 0.3326, 0.9839], ["N", 0.8957, 0.4247, 0.4653], ["O", 0.4949, 0.6005, 0.4864], ["O", 0.0352, 0.7844, 0.6473], ["O", 0.5899, 0.1527, 0.8987], ["Si", 0.5632, 0.07, 0.7037], ["O", 0.548, 0.1961, 0.5373], ["O", 0.4472, 0.3264, 0.9706], ["Mg", 0.7454, 0.9248, 0.656], ["O", 0.6855, 0.5814, 0.6985], ["Mg", 0.0135, 0.8928, 0.5205], ["Si", 0.3431, 0.928, 0.929], ["Mg", 0.5847, 0.2227, 0.4807], ["N", 0.6154, 0.1535, 0.9742], ["Si", 0.3782, 0.6923, 0.603], ["O", 0.5213, 0.7328, 0.7883], ["O", 0.036, 0.5934, 0.7922], ["O", 0.7125, 0.4269, 0.8605], ["O", 0.5952, 0.9789, 0.6692], ["Mg", 0.5176, 0.2838, 0.6491], ["Mg", 0.5381, 0.4704, 0.5296], ["Mg", 0.0598, 0.5865, 0.7272], ["O", 0.0082, 0.8964, 0.755], ["O", 0.8602, 0.1091, 0.7591], ["O", 0.2553, 0.585, 0.8225], ["Mg", 0.8273, 0.9082, 0.7557], ["O", 0.0885, 0.2074, 0.9574], ["O", 0.3274, 0.9707, 0.6488], ["O", 0.3806, 0.8933, 0.4566], ["Mg", 0.5614, 0.0252, 0.5281], ["N", 0.2702, 0.4675, 0.9511], ["O", 0.7136, 0.7749, 0.7358], ["Mg", 0.6392, 0.6735, 0.5086], ["Mg", 0.1135, 0.0836, 0.9179], ["O", 0.2037, 0.878, 0.7015], ["O", 0.8832, 0.885, 0.5549], ["N", 0.2137, 0.2516, 0.7005], ["O", 0.0357, 0.7248, 0.516], ["N", 0.0802, 0.6102, 0.604], ["Mg", 0.4077, 0.0773, 0.7751], ["O", 0.0305, 0.4025, 0.7298], ["Si", 0.6949, 0.4809, 0.6626], ["N", 0.3633, 0.3089, 0.6188], ["Mg", 0.5232, 0.8246, 0.7385], ["Mg", 0.9548, 0.6408, 0.5579], ["Mg", 0.0269, 0.4004, 0.5076], ["Mg", 0.4805, 0.5681, 0.8128], ["Si", 0.1621, 0.6598, 0.7986], ["O", 0.8302, 0.2164, 0.9054], ["O", 0.4276, 0.3906, 0.8216], ["Si", 0.1421, 0.6891, 0.6418], ["O", 0.1246, 0.9343, 0.569], ["N", 0.8134, 0.8239, 0.8077], ["Si", 0.7699, 0.6935, 0.7031], ["O", 0.7538, 0.2202, 0.4809], ["Mg", 0.5796, 0.4867, 0.7325], ["O", 0.3347, 0.3044, 0.9051], ["O", 0.8365, 0.3649, 0.7993], ["O", 0.6162, 0.3853, 0.6826], ["O", 0.1582, 0.6127, 0.6807], ["Mg", 0.1965, 0.2923, 0.6428], ["Mg", 0.6783, 0.6913, 0.613], ["O", 0.9626, 0.1765, 0.8458], ["O", 0.36, 0.4144, 0.4499], ["Mg", 0.6552, 0.8089, 0.9097], ["O", 0.1993, 0.6772, 0.7525], ["O", 0.8315, 0.4676, 0.6561], ["Mg", 0.9151, 0.3433, 0.9276], ["N", 0.6839, 0.9539, 0.9433], ["N", 0.3883, 0.4104, 0.5454], ["O", 0.2267, 0.3832, 0.7635], ["Si", 0.1471, 0.1785, 0.5006], ["Mg", 0.2063, 0.8569, 0.7602], ["Mg", 0.4006, 0.741, 0.504], ["Si", 0.7534, 0.5167, 0.8938], ["O", 0.2406, 0.7264, 0.4805], ["O", 0.9041, 0.6567, 0.7073], ["O", 0.8216, 0.8283, 0.887], ["O", 0.0506, 0.4229, 0.9159], ["O", 0.1025, 0.384, 0.8331], ["Mg", 0.1777, 0.3289, 0.9309], ["O", 0.679, 0.8769, 0.5905], ["O", 0.9461, 0.9852, 0.4779], ["O", 0.0515, 0.0441, 0.693], ["Mg", 0.7479, 0.3927, 0.5029], ["N", 0.5117, 0.7366, 0.604], ["Si", 0.8821, 0.1134, 0.8781], ["O", 0.1038, 0.6493, 0.8905], ["Mg", 0.8589, 0.9207, 0.9332], ["O", 0.5555, 0.8117, 0.5276], ["O", 0.2573, 0.1389, 0.5324], ["N", 0.6473, 0.5219, 0.7888], ["O", 0.4669, 0.1534, 0.8303], ["O", 0.1901, 0.4239, 0.5828], ["O", 0.5983, 0.1841, 0.6105], ["Mg", 0.9827, 0.8011, 0.8025], ["O", 0.0465, 0.3856, 0.6376], ["O", 0.6328, 0.2894, 0.8082], ["Si", 0.792, 0.9675, 0.5785], ["Mg", 0.2849, 0.9072, 0.5909], ["Mg", 0.7691, 0.4808, 0.5821], ["O", 0.8182, 0.9824, 0.7034], ["N", 0.1669, 0.0851, 0.4625], ["O", 0.4455, 0.2406, 0.7631], ["Mg", 0.8357, 0.1927, 0.8068], ["Si", 0.3878, 0.3994, 0.9364], ["O", 0.3708, 0.8551, 0.9699], ["O", 0.2078, 0.1089, 0.867], ["N", 0.455, 0.9663, 0.5742], ["Mg", 0.9675, 0.1098, 0.6496], ["O", 0.2327, 0.999, 0.9452], ["N", 0.1612, 0.3122, 0.4857], ["Mg", 0.2808, 0.4253, 0.5002], ["Si", 0.6613, 0.1984, 0.5682], ["O", 0.8774, 0.5685, 0.8845], ["Mg", 0.9487, 0.7169, 0.9009], ["Mg", 0.6833, 0.2695, 0.9248], ["O", 0.4484, 0.0208, 0.9245], ["Mg", 0.1337, 0.5582, 0.9358], ["O", 0.7558, 0.4342, 0.9337]]}, "structure_after_r2scan": {"lattice_angstrom": [[11.771, 0.0, 0.0], [0.0, 11.771, 0.0], [0.0, 0.0, 34.074]], "sites_fractional": [["Al", 0.0378, 0.0094, 0.4423], ["In", 0.244, 0.2717, 0.4307], ["Al", 0.974, 0.5046, 0.4314], ["In", 0.2746, 0.7688, 0.4237], ["Al", 0.4802, 0.979, 0.4332], ["In", 0.8162, 0.2867, 0.4311], ["Al", 0.4982, 0.4587, 0.4542], ["In", 0.7401, 0.7381, 0.4388], ["As", 0.1045, 0.3863, 0.3858], ["As", 0.3838, 0.1313, 0.391], ["As", 0.1093, 0.8747, 0.3897], ["As", 0.4041, 0.621, 0.3904], ["As", 0.6223, 0.3715, 0.3936], ["As", 0.9105, 0.1231, 0.391], ["As", 0.6173, 0.8776, 0.3911], ["As", 0.8715, 0.6348, 0.3865], ["Al", 0.0046, 0.2518, 0.3446], ["In", 0.2497, 0.003, 0.3472], ["Al", 0.9984, 0.7484, 0.3458], ["In", 0.2569, 0.5064, 0.3476], ["Al", 0.5049, 0.2526, 0.3479], ["In", 0.7564, 0.0063, 0.3489], ["Al", 0.5031, 0.7515, 0.3462], ["In", 0.744, 0.4968, 0.3462], ["As", 0.1142, 0.125, 0.3023], ["As", 0.3858, 0.375, 0.3023], ["As", 0.1142, 0.625, 0.3023], ["As", 0.3858, 0.875, 0.3023], ["As", 0.6142, 0.125, 0.3023], ["As", 0.8858, 0.375, 0.3023], ["As", 0.6142, 0.625, 0.3023], ["As", 0.8858, 0.875, 0.3023], ["Al", 0.0, 0.0, 0.2591], ["In", 0.25, 0.25, 0.2591], ["Al", 0.0, 0.5, 0.2591], ["In", 0.25, 0.75, 0.2591], ["Al", 0.5, 0.0, 0.2591], ["In", 0.75, 0.25, 0.2591], ["Al", 0.5, 0.5, 0.2591], ["In", 0.75, 0.75, 0.2591], ["As", 0.1142, 0.375, 0.2159], ["As", 0.3858, 0.125, 0.2159], ["As", 0.1142, 0.875, 0.2159], ["As", 0.3858, 0.625, 0.2159], ["As", 0.6142, 0.375, 0.2159], ["As", 0.8858, 0.125, 0.2159], ["As", 0.6142, 0.875, 0.2159], ["As", 0.8858, 0.625, 0.2159], ["Al", 0.0, 0.25, 0.1727], ["In", 0.25, 0.0, 0.1727], ["Al", 0.0, 0.75, 0.1727], ["In", 0.25, 0.5, 0.1727], ["Al", 0.5, 0.25, 0.1727], ["In", 0.75, 0.0, 0.1727], ["Al", 0.5, 0.75, 0.1727], ["In", 0.75, 0.5, 0.1727], ["As", 0.1142, 0.125, 0.1295], ["As", 0.3858, 0.375, 0.1295], ["As", 0.1142, 0.625, 0.1295], ["As", 0.3858, 0.875, 0.1295], ["As", 0.6142, 0.125, 0.1295], ["As", 0.8858, 0.375, 0.1295], ["As", 0.6142, 0.625, 0.1295], ["As", 0.8858, 0.875, 0.1295], ["Al", 0.9979, 0.9987, 0.0861], ["In", 0.2504, 0.2496, 0.0873], ["Al", 0.9972, 0.4998, 0.0856], ["In", 0.2511, 0.7493, 0.0859], ["Al", 0.4997, 0.9954, 0.0866], ["In", 0.7585, 0.2436, 0.0854], ["Al", 0.5028, 0.5022, 0.0855], ["In", 0.7455, 0.7502, 0.0839], ["As", 0.1147, 0.3722, 0.0451], ["As", 0.3857, 0.1225, 0.0447], ["As", 0.1021, 0.866, 0.043], ["As", 0.3937, 0.6326, 0.0409], ["As", 0.6183, 0.3729, 0.0447], ["As", 0.8881, 0.1127, 0.0387], ["As", 0.5988, 0.868, 0.0399], ["As", 0.8787, 0.62, 0.0404], ["Al", 0.0051, 0.2521, 0.9988], ["In", 0.2542, 0.9829, 0.0079], ["Al", 0.004, 0.7316, 0.9957], ["In", 0.2364, 0.5187, 0.0065], ["Al", 0.5057, 0.2471, 0.0024], ["In", 0.7023, 0.0317, 0.0024], ["Al", 0.4726, 0.7632, 0.9891], ["In", 0.7753, 0.4585, 0.9992], ["Mg", 0.0446, 0.0527, 0.7535], ["O", 0.932, 0.7875, 0.9559], ["O", 0.4888, 0.4755, 0.9234], ["O", 0.673, 0.1124, 0.723], ["O", 0.9711, 0.4393, 0.5628], ["Si", 0.0591, 0.4452, 0.6007], ["Mg", 0.9795, 0.3738, 0.7903], ["O", 0.3433, 0.5358, 0.6125], ["N", 0.395, 0.7592, 0.7032], ["O", 0.1185, 0.128, 0.6269], ["Mg", 0.3159, 0.0157, 0.4877], ["O", 0.4969, 0.9832, 0.7457], ["O", 0.8672, 0.1837, 0.6882], ["N", 0.4286, 0.6514, 0.8718], ["O", 0.0293, 0.1472, 0.5292], ["Mg", 0.9264, 0.3408, 0.6816], ["O", 0.505, 0.0559, 0.4769], ["N", 0.608, 0.8862, 0.8574], ["Mg", 0.3917, 0.2162, 0.5614], ["O", 0.637, 0.504, 0.6238], ["O", 0.3086, 0.8722, 0.887], ["Mg", 0.6793, 0.6866, 0.7938], ["O", 0.4098, 0.4844, 0.7285], ["Mg", 0.5982, 0.0596, 0.8497], ["Si", 0.8089, 0.0895, 0.7167], ["N", 0.1608, 0.7867, 0.82], ["Si", 0.3041, 0.8313, 0.6749], ["O", 0.0679, 0.216, 0.7722], ["Mg", 0.3095, 0.6092, 0.7164], ["Si", 0.5774, 0.0703, 0.9349], ["O", 0.3238, 0.6961, 0.5608], ["O", 0.7269, 0.2989, 0.5648], ["O", 0.2232, 0.0042, 0.7826], ["Mg", 0.4834, 0.022, 0.6335], ["Mg", 0.366, 0.1572, 0.8831], ["O", 0.7588, 0.7323, 0.6624], ["O", 0.9496, 0.0283, 0.9085], ["Si", 0.3358, 0.4025, 0.5942], ["N", 0.7763, 0.0393, 0.8492], ["Si", 0.1284, 0.2987, 0.7378], ["Mg", 0.1989, 0.0691, 0.6764], ["Si", 0.6925, 0.3942, 0.8136], ["N", 0.7298, 0.0552, 0.5528], ["N", 0.8622, 0.9766, 0.6216], ["Mg", 0.0268, 0.512, 0.8624], ["Mg", 0.1078, 0.2043, 0.8317], ["Si", 0.1264, 0.641, 0.4896], ["Mg", 0.2461, 0.4155, 0.8153], ["Si", 0.537, 0.8291, 0.5777], ["Mg", 0.251, 0.7018, 0.8704], ["O", 0.0722, 0.6039, 0.4486], ["Mg", 0.4814, 0.7893, 0.8419], ["O", 0.6491, 0.6126, 0.8965], ["Mg", 0.022, 0.8681, 0.6982], ["Mg", 0.9015, 0.6323, 0.6463], ["O", 0.1604, 0.5254, 0.5139], ["Si", 0.7531, 0.8889, 0.8483], ["Mg", 0.861, 0.0943, 0.5097], ["O", 0.4723, 0.1308, 0.6841], ["Si", 0.4712, 0.2631, 0.8071], ["Si", 0.5085, 0.6076, 0.9084], ["Mg", 0.9896, 0.871, 0.6037], ["O", 0.6945, 0.5162, 0.5359], ["N", 0.2643, 0.7424, 0.6332], ["Mg", 0.2121, 0.948, 0.8394], ["O", 0.1078, 0.6345, 0.985], ["O", 0.5275, 0.702, 0.946], ["O", 0.8265, 0.6207, 0.5956], ["Mg", 0.2121, 0.5739, 0.5652], ["O", 0.5855, 0.369, 0.4839], ["Mg", 0.1206, 0.0834, 0.5735], ["Mg", 0.3437, 0.3335, 0.7275], ["O", 0.894, 0.3382, 0.985], ["N", 0.8973, 0.4152, 0.4669], ["O", 0.4976, 0.5787, 0.4883], ["O", 0.0284, 0.765, 0.6489], ["O", 0.5806, 0.156, 0.8963], ["Si", 0.5569, 0.0468, 0.7078], ["O", 0.5469, 0.1792, 0.5409], ["O", 0.419, 0.3402, 0.9789], ["Mg", 0.7401, 0.9029, 0.6574], ["O", 0.6774, 0.5616, 0.7012], ["Mg", 0.0107, 0.8747, 0.5213], ["Si", 0.3362, 0.9311, 0.929], ["Mg", 0.5901, 0.204, 0.4844], ["N", 0.5975, 0.1593, 0.9739], ["Si", 0.3744, 0.6718, 0.6061], ["O", 0.5094, 0.7214, 0.7911], ["O", 0.0301, 0.5957, 0.8028], ["O", 0.7006, 0.4102, 0.8636], ["O", 0.5895, 0.9517, 0.6745], ["Mg", 0.5147, 0.2617, 0.6513], ["Mg", 0.539, 0.4501, 0.5328], ["Mg", 0.0499, 0.5692, 0.7287], ["O", 0.0044, 0.869, 0.7569], ["O", 0.8671, 0.0812, 0.7605], ["O", 0.2571, 0.5762, 0.8233], ["Mg", 0.8301, 0.8898, 0.7583], ["O", 0.0775, 0.2159, 0.955], ["O", 0.3213, 0.9542, 0.6507], ["O", 0.3779, 0.8878, 0.4548], ["Mg", 0.5583, 0.0079, 0.531], ["N", 0.2601, 0.4772, 0.9475], ["O", 0.7043, 0.7547, 0.7387], ["Mg", 0.6423, 0.6534, 0.5096], ["Mg", 0.1049, 0.0835, 0.9191], ["O", 0.193, 0.8567, 0.7023], ["O", 0.8794, 0.8646, 0.5557], ["N", 0.2033, 0.2386, 0.7017], ["O", 0.0363, 0.7069, 0.5182], ["N", 0.0769, 0.5913, 0.6054], ["Mg", 0.3742, 0.0728, 0.7718], ["O", 0.0154, 0.3917, 0.7301], ["Si", 0.6845, 0.4611, 0.6654], ["N", 0.3606, 0.2875, 0.6213], ["Mg", 0.5169, 0.8084, 0.7406], ["Mg", 0.949, 0.6213, 0.5594], ["Mg", 0.0292, 0.3865, 0.5083], ["Mg", 0.4604, 0.5601, 0.8163], ["Si", 0.1617, 0.6526, 0.8011], ["O", 0.8262, 0.2161, 0.9033], ["O", 0.4081, 0.3757, 0.8234], ["Si", 0.1355, 0.6703, 0.6432], ["O", 0.1214, 0.9162, 0.5702], ["N", 0.8073, 0.8112, 0.8107], ["Si", 0.7613, 0.674, 0.706], ["O", 0.7591, 0.2075, 0.4832], ["Mg", 0.5691, 0.4723, 0.7358], ["O", 0.3313, 0.2994, 0.9089], ["O", 0.8172, 0.3398, 0.801], ["O", 0.6073, 0.3653, 0.6859], ["O", 0.1512, 0.594, 0.6822], ["Mg", 0.1891, 0.2758, 0.643], ["Mg", 0.6731, 0.6705, 0.6153], ["O", 0.9578, 0.1613, 0.8443], ["O", 0.364, 0.3985, 0.4515], ["Mg", 0.6423, 0.8124, 0.9114], ["O", 0.1841, 0.6591, 0.7538], ["O", 0.8203, 0.446, 0.6579], ["Mg", 0.9127, 0.3384, 0.9285], ["N", 0.6723, 0.9614, 0.9432], ["N", 0.3862, 0.3962, 0.5485], ["O", 0.2135, 0.3837, 0.7614], ["Si", 0.1467, 0.1622, 0.5021], ["Mg", 0.1815, 0.8472, 0.7607], ["Mg", 0.4012, 0.7111, 0.508], ["Si", 0.7459, 0.5142, 0.8927], ["O", 0.2426, 0.7142, 0.4826], ["O", 0.8954, 0.6378, 0.7104], ["O", 0.8081, 0.8263, 0.8896], ["O", 0.0384, 0.4296, 0.9135], ["O", 0.0939, 0.3728, 0.8342], ["Mg", 0.1682, 0.3362, 0.9271], ["O", 0.6754, 0.8575, 0.5929], ["O", 0.9433, 0.9691, 0.4789], ["O", 0.0495, 0.0291, 0.6965], ["Mg", 0.7514, 0.376, 0.5065], ["N", 0.5064, 0.7201, 0.6086], ["Si", 0.8752, 0.1074, 0.878], ["O", 0.0897, 0.6565, 0.8895], ["Mg", 0.8477, 0.9206, 0.935], ["O", 0.5512, 0.784, 0.531], ["O", 0.2561, 0.1224, 0.5341], ["N", 0.6335, 0.5075, 0.7924], ["O", 0.444, 0.1393, 0.83], ["O", 0.1877, 0.4039, 0.586], ["O", 0.5995, 0.16, 0.6141], ["Mg", 0.9771, 0.7738, 0.8058], ["O", 0.0364, 0.3666, 0.6383], ["O", 0.6113, 0.2752, 0.8115], ["Si", 0.789, 0.9467, 0.5801], ["Mg", 0.2818, 0.8894, 0.5917], ["Mg", 0.7646, 0.46, 0.5864], ["O", 0.8225, 0.9549, 0.7042], ["N", 0.1651, 0.0675, 0.4646], ["O", 0.4279, 0.2319, 0.7633], ["Mg", 0.8266, 0.1662, 0.8064], ["Si", 0.3774, 0.4008, 0.9389], ["O", 0.3696, 0.8578, 0.9693], ["O", 0.2002, 0.105, 0.8687], ["N", 0.4524, 0.9462, 0.5764], ["Mg", 0.9638, 0.0892, 0.6515], ["O", 0.2245, 0.9979, 0.9462], ["N", 0.1634, 0.2963, 0.4871], ["Mg", 0.2838, 0.4096, 0.5016], ["Si", 0.6605, 0.1779, 0.5716], ["O", 0.8643, 0.5695, 0.8799], ["Mg", 0.933, 0.715, 0.902], ["Mg", 0.6774, 0.2859, 0.9094], ["O", 0.4379, 0.0272, 0.9234], ["Mg", 0.1188, 0.5633, 0.9344], ["O", 0.755, 0.4363, 0.9331]]}, "definitions": "The barrier for holes is the channel's valence edge less the insulator's, and that for electrons is the insulator's conduction edge less the channel's. By our own rule, the glass's valence edge passes over one filled level for every 20 anions, which in oxides usually puts it 0.2 to 0.7 eV under the highest, and with nitrogen can put it further. Its conduction edge passes over up to as many empty levels that are spread over fewer than ten atoms.", "run_times": ["r²SCAN and HSE06 on the channel's crystal in our DFT code (8 atoms): 322 s on 16 vCPUs (Intel Xeon).", "melt, quench and vibrations of the glass with PET-MAD, 6 runs (131 atoms): 1,173 to 3,138 s each on 4 vCPUs (AMD EPYC, Intel Xeon).", "r²SCAN relaxation of the glass in our DFT code, 6 runs (131 atoms): 105 to 505 s each on 16 vCPUs (AMD EPYC, Intel Xeon).", "levels of the glass in our DFT code, once with HSE06 and twice with dielectric-dependent PBE0, 6 runs (131 atoms): 278 to 562 s each on 16 vCPUs (AMD EPYC, Intel Xeon).", "melt and quench of the insulator on the channel with PET-MAD, 10 runs (280 atoms): 535 to 1,618 s each on 16 vCPUs (AMD EPYC, Intel Xeon).", "r²SCAN relaxation of the stack in our DFT code, 10 runs (280 atoms): 223 to 1,150 s each on 16 vCPUs (AMD EPYC, Intel Xeon)."]}